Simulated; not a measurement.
{"series": "Ions by the loss of Me from AlMe₃₋ₙ(OH)ₙ, in the gas", "what_changes": "the number of Me ligands that OH replaces, n", "about": "These values are gathered from the members' own records, and the series may have further members that aren't given here. A pair of members is compared in the methods that have both. The methods disagree on it if two put it in opposite orders, each by more than any stated margin, and it's otherwise too close to tell if one is within that margin. Signs are counted likewise. A percentage is null where the mean size is within the margin. Agreement between methods doesn't show that they're right.", "quantities": [{"quantity": "the threshold at 0 K of dissociative attachment, with the electron on what is lost, in eV", "methods_and_checks": ["A threshold is the least energy that an electron has to bring for the parts at rest, with no barrier or resonance calculated, and a negative one means that the step gives out energy. Single points in PySCF, in a triple-zeta basis with diffuse functions (quadruple zeta for CCSD(T)), on ωB97X-D3(BJ) structures, with a shared spin–orbit shift and, unless the value is vertical, zero-point energy. A member may never have been made. Each ion has the lowest form that any start reached. Other isomers weren't searched for, and may lie lower. Thresholds of attachment aren't checked against measurements."], "members": [{"member": "e⁻ + AlMe3 → AlMe2 + CH3⁻", "ωB97M-V": 3.58, "PBE0-D3(BJ)": 3.45, "r²SCAN-D4": 3.38, "B2GP-PLYP-D3(BJ)": 3.49, "CCSD(T)": 3.49}, {"member": "e⁻ + AlMe2(OH) → AlMe(OH) + CH3⁻", "ωB97M-V": 3.57, "PBE0-D3(BJ)": 3.44, "r²SCAN-D4": 3.36, "B2GP-PLYP-D3(BJ)": 3.49, "CCSD(T)": 3.47}, {"member": "e⁻ + AlMe(OH)2 → Al(OH)2 + CH3⁻", "ωB97M-V": 3.65, "PBE0-D3(BJ)": 3.52, "r²SCAN-D4": 3.42, "B2GP-PLYP-D3(BJ)": 3.57, "CCSD(T)": 3.54}], "agreement": {"margin": 0.05, "all methods": {"on_each_member's_sign": {"agree": 3, "disagree": 0}, "on_each_pair's_order": {"agree": 1, "disagree": 0, "too_close_to_tell": 2}}, "PBE0-D3(BJ) against ωB97M-V": {"on_each_member's_sign": {"agree": 3, "disagree": 0}, "on_each_pair's_order": {"agree": 2, "disagree": 0, "too_close_to_tell": 1}, "mean_difference": -0.13, "mean_absolute_difference_as_percent_of_the_mean_size": 3.6, "mean_absolute_difference_in_changes_between_members_as_percent_of_their_mean_size": 0.0}, "r²SCAN-D4 against ωB97M-V": {"on_each_member's_sign": {"agree": 3, "disagree": 0}, "on_each_pair's_order": {"agree": 1, "disagree": 0, "too_close_to_tell": 2}, "mean_difference": -0.213, "mean_absolute_difference_as_percent_of_the_mean_size": 5.9, "mean_absolute_difference_in_changes_between_members_as_percent_of_their_mean_size": 37.5}, "B2GP-PLYP-D3(BJ) against ωB97M-V": {"on_each_member's_sign": {"agree": 3, "disagree": 0}, "on_each_pair's_order": {"agree": 2, "disagree": 0, "too_close_to_tell": 1}, "mean_difference": -0.0833, "mean_absolute_difference_as_percent_of_the_mean_size": 2.3, "mean_absolute_difference_in_changes_between_members_as_percent_of_their_mean_size": 12.5}, "CCSD(T) against ωB97M-V": {"on_each_member's_sign": {"agree": 3, "disagree": 0}, "on_each_pair's_order": {"agree": 1, "disagree": 0, "too_close_to_tell": 2}, "mean_difference": -0.1, "mean_absolute_difference_as_percent_of_the_mean_size": 2.8, "mean_absolute_difference_in_changes_between_members_as_percent_of_their_mean_size": 25.0}}}, {"quantity": "the threshold at 0 K of dissociative ionisation, in eV", "methods_and_checks": ["A threshold is the least energy that an electron has to bring for the parts at rest, with no barrier or resonance calculated, and a negative one means that the step gives out energy. Single points in PySCF, in a triple-zeta basis with diffuse functions (quadruple zeta for CCSD(T)), on ωB97X-D3(BJ) structures, with a shared spin–orbit shift and, unless the value is vertical, zero-point energy. A member may never have been made. Each ion has the lowest form that any start reached. Other isomers weren't searched for, and may lie lower. The check that follows covers only the members that are marked as within it. On 16 measured thresholds of dissociative ionisation (of halomethanes, three hydrides and three carbonyls), ωB97M-V is off by a mean of 0.25 eV (2.1%), which passes the limit of 3% that was set beforehand, as do its trends."], "members": [{"member": "e⁻ + AlMe3 → AlMe2⁺ + CH3 + 2 e⁻", "ωB97M-V": 9.62, "PBE0-D3(BJ)": 9.58, "r²SCAN-D4": 9.51, "B2GP-PLYP-D3(BJ)": 9.55, "CCSD(T)": 9.71}, {"member": "e⁻ + AlMe2(OH) → AlMe(OH)⁺ + CH3 + 2 e⁻", "ωB97M-V": 10.07, "PBE0-D3(BJ)": 10.05, "r²SCAN-D4": 9.97, "B2GP-PLYP-D3(BJ)": 10.0, "CCSD(T)": 10.12}, {"member": "e⁻ + AlMe(OH)2 → Al(OH)2⁺ + CH3 + 2 e⁻", "note": "Al(OH)2⁺ keeps 2 imaginary modes, of up to 89i cm⁻¹, which pushing the atoms that way didn't remove.", "ωB97M-V": 10.84, "PBE0-D3(BJ)": 10.83, "r²SCAN-D4": 10.71, "B2GP-PLYP-D3(BJ)": 10.75, "CCSD(T)": 10.84}], "agreement": {"margin": 0.05, "all methods": {"on_each_member's_sign": {"agree": 3, "disagree": 0}, "on_each_pair's_order": {"agree": 3, "disagree": 0}}, "PBE0-D3(BJ) against ωB97M-V": {"on_each_member's_sign": {"agree": 3, "disagree": 0}, "on_each_pair's_order": {"agree": 3, "disagree": 0}, "mean_difference": -0.0233, "mean_absolute_difference_as_percent_of_the_mean_size": 0.2, "mean_absolute_difference_in_changes_between_members_as_percent_of_their_mean_size": 2.5}, "r²SCAN-D4 against ωB97M-V": {"on_each_member's_sign": {"agree": 3, "disagree": 0}, "on_each_pair's_order": {"agree": 3, "disagree": 0}, "mean_difference": -0.113, "mean_absolute_difference_as_percent_of_the_mean_size": 1.1, "mean_absolute_difference_in_changes_between_members_as_percent_of_their_mean_size": 2.5}, "B2GP-PLYP-D3(BJ) against ωB97M-V": {"on_each_member's_sign": {"agree": 3, "disagree": 0}, "on_each_pair's_order": {"agree": 3, "disagree": 0}, "mean_difference": -0.0767, "mean_absolute_difference_as_percent_of_the_mean_size": 0.8, "mean_absolute_difference_in_changes_between_members_as_percent_of_their_mean_size": 1.6}, "CCSD(T) against ωB97M-V": {"on_each_member's_sign": {"agree": 3, "disagree": 0}, "on_each_pair's_order": {"agree": 3, "disagree": 0}, "mean_difference": 0.0467, "mean_absolute_difference_as_percent_of_the_mean_size": 0.5, "mean_absolute_difference_in_changes_between_members_as_percent_of_their_mean_size": 7.4}}}, {"quantity": "the threshold at 0 K of dissociative attachment, with the electron on what remains, in eV", "methods_and_checks": ["A threshold is the least energy that an electron has to bring for the parts at rest, with no barrier or resonance calculated, and a negative one means that the step gives out energy. Single points in PySCF, in a triple-zeta basis with diffuse functions (quadruple zeta for CCSD(T)), on ωB97X-D3(BJ) structures, with a shared spin–orbit shift and, unless the value is vertical, zero-point energy. A member may never have been made. Each ion has the lowest form that any start reached. Other isomers weren't searched for, and may lie lower. Thresholds of attachment aren't checked against measurements."], "members": [{"member": "e⁻ + AlMe3 → AlMe2⁻ + CH3", "ωB97M-V": 2.7, "PBE0-D3(BJ)": 2.61, "r²SCAN-D4": 2.53, "B2GP-PLYP-D3(BJ)": 2.64, "CCSD(T)": 2.55}, {"member": "e⁻ + AlMe2(OH) → AlMe(OH)⁻ + CH3", "ωB97M-V": 2.52, "PBE0-D3(BJ)": 2.42, "r²SCAN-D4": 2.35, "B2GP-PLYP-D3(BJ)": 2.48, "CCSD(T)": 2.4}, {"member": "e⁻ + AlMe(OH)2 → Al(OH)2⁻ + CH3", "ωB97M-V": 2.2, "PBE0-D3(BJ)": 2.13, "r²SCAN-D4": 2.07, "B2GP-PLYP-D3(BJ)": 2.19, "CCSD(T)": 2.13}], "agreement": {"margin": 0.05, "all methods": {"on_each_member's_sign": {"agree": 3, "disagree": 0}, "on_each_pair's_order": {"agree": 3, "disagree": 0}}, "PBE0-D3(BJ) against ωB97M-V": {"on_each_member's_sign": {"agree": 3, "disagree": 0}, "on_each_pair's_order": {"agree": 3, "disagree": 0}, "mean_difference": -0.0867, "mean_absolute_difference_as_percent_of_the_mean_size": 3.5, "mean_absolute_difference_in_changes_between_members_as_percent_of_their_mean_size": 6.0}, "r²SCAN-D4 against ωB97M-V": {"on_each_member's_sign": {"agree": 3, "disagree": 0}, "on_each_pair's_order": {"agree": 3, "disagree": 0}, "mean_difference": -0.157, "mean_absolute_difference_as_percent_of_the_mean_size": 6.3, "mean_absolute_difference_in_changes_between_members_as_percent_of_their_mean_size": 8.0}, "B2GP-PLYP-D3(BJ) against ωB97M-V": {"on_each_member's_sign": {"agree": 3, "disagree": 0}, "on_each_pair's_order": {"agree": 3, "disagree": 0}, "mean_difference": -0.0367, "mean_absolute_difference_as_percent_of_the_mean_size": 1.5, "mean_absolute_difference_in_changes_between_members_as_percent_of_their_mean_size": 10.0}, "CCSD(T) against ωB97M-V": {"on_each_member's_sign": {"agree": 3, "disagree": 0}, "on_each_pair's_order": {"agree": 3, "disagree": 0}, "mean_difference": -0.113, "mean_absolute_difference_as_percent_of_the_mean_size": 4.6, "mean_absolute_difference_in_changes_between_members_as_percent_of_their_mean_size": 16.0}}}]}